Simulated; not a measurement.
{"step": "Ge–H + H in a bond of the channel → bare Ge + H₂, in a cell of charge +1", "site": "a dangling bond on Ge, backed by two Si and one Ge", "place": "0.5 Å into the Si₀.₅Ge₀.₅ from interface 2, relaxed Si₀.₅Ge₀.₅(001) under SiO₂", "stack": "SiO₂ on relaxed Si₀.₅Ge₀.₅(001)", "series": ["H that takes the H off one passivated site (at H109, a dangling bond on Ge, backed by two Si and one Ge) in a stack of SiO₂ on relaxed Si₀.₅Ge₀.₅(001), by that H", "the step X–H + H in a bond of the channel → bare X + H₂, in a cell of charge +1 (X is the site's own atom), at the dangling bonds in a stack of SiO₂ on relaxed Si₀.₅Ge₀.₅(001)", "X–H + H in a bond of the channel → bare X + H₂, in a cell of charge +1 (X is the site's own atom), at the dangling bond that H109 leaves in a stack of SiO₂ on relaxed Si₀.₇₅Ge₀.₂₅(001), and in stacks of the same bonding, by the channel's share of Ge"], "model": "The clean cell has 212 atoms and is 11.1 × 11.1 Å in the plane. It repeats 18 Å of Si₀.₅Ge₀.₅ and 12 Å of amorphous SiO₂, with no vacuum. In the plane the Si₀.₅Ge₀.₅ has r²SCAN's lattice constant (a = 5.550 Å). The alloy is ordered, but its atoms that bond to the film's anions are all Si, and those that bear H are Ge. Its band edges are those of a 16-atom cell, which in r²SCAN lay within 0.06 eV (about 10% of the gap) of the mean of six random 64-atom ones. The film is one small, fully bonded network of about 2.2 g/cm³, which stands in for the glass. The channel's atoms with one, two and three bonds to O number 5, 2 and 1 at interface 1, and 4, 3 and 2 at interface 2. The cell is one of 48 networks that were annealed by switching bonds under a model of springs, with four H atoms on chosen sorts of site. The learned potential PET-MAD relaxed the lowest, and r²SCAN chose among eight for a low energy, a clean gap, a small field in the channel and a usual density. The cell was aged until 47 anneals and pushes with PET-MAD proposed nothing that r²SCAN put 0.01 eV lower. r²SCAN then relaxed its atoms and its period. A real interface has many local structures, and this is only one.", "method": "Plane-wave PAW DFT in our DFT code, with waves that fade out about a cutoff of 510 eV and end at 561, the one k-point (¼, ¼, ¼) and 0.01 eV of Gaussian smearing. A model of springs sketched routes for this step, with its possible partners and the sides from which they meet. A learned potential followed those, and proposed 3 routes. The meta-GGA r²SCAN took a single point at each one's top, and relaxed the ends of each, with all atoms free in a fixed lattice. It ran a climbing-image nudged elastic band of five inner images on 3 of them, and the one with about the lowest top is given, with a preference for the named bonds and for low ends. The screened hybrid HSE06 then relaxed that route's ends and band again. The values in the double range-separated hybrid HISS are single points on HSE06's structures. A charge's periodic images are removed by this study's own solution of Komsa and Pasquarello's model for layered dielectrics. A band edge is the bulk's in the same functional, lined up by the potential in its layer. Every functional's start, top and end were solved with a search for lower electronic states. This is one step at one site of one model, and another mechanism can be lower. The energies have no vibrations, tunnelling or temperature.", "known_errors": "Against 10 measured activation energies of H₂'s reaction with dangling bonds and of the H's loss, with zero-point terms, HSE06 was 0.35 eV off on average (16% of their size). That missed our marks, but beat predicting no change between like cases. The others' mean misses were: HISS 0.36 eV (17%), r²SCAN 0.39 eV (18%). At the Si and Ge of a channel, its barriers counted from H₂ in the gas were on average 0.33 eV too low (21%), and its energies to free an H atom 0.48 eV too high (18%). Some of the measured barriers count from H₂ dissolved in the oxide, which could move that first error by 0.1 eV (6%) either way. Those are all in Si, SiGe, SiC or SiO₂, and no other material's, passivant's or step's energy was checked. This stack's HSE06 barrier for electrons from Si₀.₅Ge₀.₅ into amorphous SiO₂, as a mean over its interfaces, is 0.82 eV (27%) under one laboratory's measurement. In 162 cases drawn at random, a wider search from another seed found a top over 0.1 eV lower in r²SCAN for 11, by up to 1.05 eV (65% of its barrier). In 124 cases, VASP's r²SCAN barrier on the same structures differed by 0.01 eV on average (0.9%). A site alone was relaxed once from the clean stack's structure, with no search for lower forms. ", "notes": ["In r²SCAN another route's start, with the reactants placed otherwise, lies 0.23 eV under this one's, so the barrier from there is that much higher."], "conventions": "The reaction energy is the end's less the start's. Each is this route's own local minimum, with the reactants or the products side by side, and their lowest form can lie well under it. Atoms keep their numbers in the clean stack, but for added ones and the site's own H, which follow those, and z runs across the layers. Each near atom is given in one periodic image, so a bond may cross the cell's edge. An IAO charge is an atom's charge in our DFT code's intrinsic atomic orbitals. This thin cell's gap is wider than the bulk's, so it can hold a carrier on atoms that it would leave in a thick layer.", "bonds_in_HSE06": {"broken": ["Ge3–H213", "Si15–H214", "Ge20–H214"], "formed": ["Si15–Ge20", "H213–H214"]}, "barrier_eV": {"HSE06": 1.39, "HISS": 1.62, "r²SCAN": 1.32}, "reverse_barrier_eV": {"HSE06": 0.7, "HISS": 0.84, "r²SCAN": 0.57}, "reaction_energy_eV": {"HSE06": 0.69, "HISS": 0.78, "r²SCAN": 0.75}, "eV over the neutral dangling bond alone, H₂ in the gas and a hole at the valence edge of Si₀.₅Ge₀.₅": {"start": {"HSE06": -0.26, "HISS": -0.5, "r²SCAN": -0.07}, "top": {"HSE06": 1.13, "HISS": 1.12, "r²SCAN": 1.24}, "end": {"HSE06": 0.43, "HISS": 0.28, "r²SCAN": 0.67}}, "agreement_of_the_functionals": {"spread_of_the_barrier": "0.30 eV, or 22% of HSE06's barrier", "all_give_the_reaction_energy_one_sign": true}, "paths": {"HSE06": {"distance_along_it_angstrom": [0.0, 0.85, 1.79, 2.41, 3.16, 3.84, 4.45], "uncorrected_energy_eV": [0.0, 0.28, 1.38, 1.08, 0.82, 0.7, 0.66], "lengths_angstrom": {"Ge3–H213": [1.53, 1.53, 1.75, 2.07, 2.14, 2.11, 2.09], "Si12–H214": [3.08, 2.88, 2.7, 2.68, 2.79, 3.07, 3.25], "Si15–Ge20": [3.28, 3.06, 2.7, 2.56, 2.51, 2.49, 2.48], "Si15–H214": [1.64, 1.65, 2.07, 2.46, 2.86, 3.1, 3.32], "Ge20–H214": [1.73, 1.78, 2.03, 2.36, 2.85, 3.31, 3.65], "H213–H214": [3.15, 2.17, 1.01, 0.78, 0.77, 0.77, 0.77]}}, "r²SCAN": {"distance_along_it_angstrom": [0.0, 0.89, 1.79, 2.44, 3.13, 3.92, 4.49], "uncorrected_energy_eV": [0.0, 0.33, 1.33, 1.12, 0.89, 0.75, 0.72], "lengths_angstrom": {"Ge3–H213": [1.53, 1.53, 1.76, 2.04, 2.16, 2.15, 2.13], "Si12–H214": [3.08, 2.9, 2.75, 2.75, 2.81, 3.12, 3.28], "Si15–Ge20": [3.29, 3.04, 2.7, 2.57, 2.51, 2.49, 2.48], "Si15–H214": [1.64, 1.65, 2.02, 2.45, 2.85, 3.14, 3.31], "Ge20–H214": [1.72, 1.8, 2.08, 2.41, 2.84, 3.37, 3.68], "H213–H214": [3.16, 2.14, 1.0, 0.78, 0.77, 0.76, 0.77]}}}, "hydrogen's_vibrations_in_r²SCAN": {"moving_atoms_with_all_others_held": ["H213", "H214"], "harmonic_modes_per_cm": {"start": [554, 589, 614, 719, 1618, 2106], "top": ["467i", 475, 864, 947, 967, 1289], "end": [180, 234, 326, 517, 683, 4034]}, "zero_point_energy_to_add_eV": {"barrier": {"H": -0.103, "D": -0.073}, "reverse_barrier": {"H": -0.089, "D": -0.063}, "reaction_energy": {"H": -0.014, "D": -0.01}}}, "rates": {"about": "Estimates as (kT/h) exp(−barrier/kT), with any zero-point term above, and with no entropy or tunnelling. They are for atoms that already lie as at that end, so the supply of a reactant isn't in them. A barrier under 0.15 eV has none, nor has a path with no top between its ends, or an end that is held or that lies over a dip. The isotope ratio is from the harmonic partition functions of the modes above. An error of 0.1 eV is a factor of 18 at 125 °C, and of 6 at 400 °C.", "forward at 125 °C": {"log10_per_second": {"HSE06": -3.4, "HISS": -6.3, "r²SCAN": -2.5}, "spread_in_decades": 3.8, "rate_over_that_with_D_for_every_moving_H": 2.7}, "forward at 400 °C": {"log10_per_second": {"HSE06": 3.5, "HISS": 1.8, "r²SCAN": 4.0}, "spread_in_decades": 2.2, "rate_over_that_with_D_for_every_moving_H": 1.9}, "reverse at 125 °C": {"log10_per_second": {"HSE06": 5.2, "HISS": 3.4, "r²SCAN": 6.8}, "spread_in_decades": 3.4, "rate_over_that_with_D_for_every_moving_H": 3.8}, "reverse at 400 °C": {"log10_per_second": {"HSE06": 8.6, "HISS": 7.5, "r²SCAN": 9.5}, "spread_in_decades": 2.0, "rate_over_that_with_D_for_every_moving_H": 2.6}}, "electrons_in_HSE06": {"gap of Si₀.₅Ge₀.₅, eV": 0.93, "start": {"iao_charges": {"H213": -0.04, "H214": -0.13, "Ge3": -0.02, "Si12": 0.01, "Ge20": 0.12}, "localised orbitals over the valence edge of Si₀.₅Ge₀.₅": [{"eV": 0.81, "spin": "both", "filling": 0.0, "largest_shares": {"Ge20": 0.16, "Si15": 0.1, "H214": 0.09, "Ge35": 0.03}}]}, "top": {"iao_charges": {"H213": -0.04, "H214": 0.06, "Ge3": 0.07, "Si12": 0.0, "Ge20": -0.08}, "localised orbitals over the valence edge of Si₀.₅Ge₀.₅": [{"eV": 0.3, "spin": "both", "filling": 0.0, "largest_shares": {"Ge3": 0.14, "H214": 0.12, "Ge20": 0.09, "Ge31": 0.09}}]}, "end": {"iao_charges": {"H213": 0.09, "H214": 0.06, "Ge3": 0.17, "Si12": 0.01, "Ge20": -0.14}, "localised orbitals over the valence edge of Si₀.₅Ge₀.₅": [{"eV": 0.86, "spin": "both", "filling": 0.0, "largest_shares": {"Ge3": 0.21, "H214": 0.06, "Si12": 0.06, "H213": 0.05}}]}}, "ends_in_HSE06": {"start": [{"atom": "H213", "bonds_angstrom": {"Ge3": 1.528}}, {"atom": "H214", "bonds_angstrom": {"Si15": 1.64, "Ge20": 1.725}, "bond_angles_degrees": [153.6]}, {"atom": "Ge3", "bonds_angstrom": {"H213": 1.528, "Si108": 2.341, "Si12": 2.411, "Ge11": 2.469}, "bond_angles_degrees": [98.2, 106.6, 107.5, 108.7, 113.5, 121.3]}, {"atom": "Si12", "bonds_angstrom": {"Ge20": 2.386, "Si2": 2.391, "Si17": 2.409, "Ge3": 2.411}, "bond_angles_degrees": [97.2, 98.6, 105.0, 110.6, 117.9, 122.3]}, {"atom": "Ge20", "bonds_angstrom": {"H214": 1.725, "Si12": 2.386, "Si28": 2.39, "Ge31": 2.45}, "bond_angles_degrees": [95.6, 101.2, 110.4, 113.7, 114.0, 118.9]}], "end": [{"atom": "H213", "bonds_angstrom": {"H214": 0.77}}, {"atom": "H214", "bonds_angstrom": {"H213": 0.77}}, {"atom": "Ge3", "bonds_angstrom": {"Si108": 2.341, "Si12": 2.417, "Ge11": 2.459}, "bond_angles_degrees": [105.5, 114.5, 126.6]}, {"atom": "Si12", "bonds_angstrom": {"Si2": 2.383, "Ge20": 2.407, "Ge3": 2.417, "Si17": 2.423}, "bond_angles_degrees": [96.1, 104.0, 105.6, 112.0, 114.5, 123.5]}, {"atom": "Ge20", "bonds_angstrom": {"Si12": 2.407, "Si28": 2.418, "Si15": 2.48, "Ge31": 2.488}, "bond_angles_degrees": [102.4, 105.6, 107.6, 108.6, 110.7, 120.4]}]}, "near_atoms_in_HSE06_angstrom": {"start": {"H214": [0.97, -0.08, 0.89], "H213": [-1.07, 0.26, -1.49], "Ge20": [0.14, -1.09, 2.02], "Si15": [2.29, 0.39, 0.04], "O111": [1.8, 1.21, -1.26], "Ge3": [-2.15, -0.71, -1.0], "Si12": [-1.04, -2.35, 0.37], "O110": [-0.19, 2.81, -0.98], "Si7": [2.83, -1.76, -0.74], "Si4": [1.23, 2.66, -1.77], "Si28": [-1.05, 0.53, 3.3], "Si2": [0.87, -3.23, -0.76], "Si10": [-1.08, 3.36, 0.32], "Ge11": [-3.72, 0.53, 0.45], "Si23": [3.19, 1.75, 1.82], "O168": [0.53, -3.63, -2.33], "O191": [1.11, 2.56, -3.39], "Ge31": [1.73, -2.41, 3.33], "Si108": [-3.72, -1.62, -2.48], "Si17": [-2.4, -3.69, 1.84], "O200": [-3.27, 1.49, -3.29], "O177": [-0.98, 1.64, -4.58], "O163": [-4.47, -2.49, -1.33], "Ge35": [-2.41, -0.93, 4.66], "O211": [-3.31, -2.62, -3.67], "Si122": [-2.46, 2.24, -4.48], "O172": [-4.78, -0.57, -3.11]}, "top, those over 0.1 Å from the start": {"H214": [0.0, 0.0, 0.0], "H213": [-0.7, 0.1, -0.72], "Ge20": [0.29, -0.91, 1.79], "Si15": [2.04, 0.31, 0.12], "Ge3": [-2.19, -0.84, -0.81], "Si12": [-1.0, -2.46, 0.48], "Si23": [3.1, 1.69, 1.83]}, "end, those over 0.1 Å from the start": {"H214": [-0.81, 0.24, -1.5], "H213": [-1.36, 0.41, -2.01], "Ge20": [0.42, -0.82, 1.77], "Si15": [2.03, 0.28, 0.23], "O111": [1.49, 1.14, -1.06], "Ge3": [-2.42, -0.94, -0.81], "Si12": [-0.92, -2.34, 0.47], "O110": [-0.31, 2.93, -1.04], "Si4": [1.16, 2.61, -1.7], "Si28": [-0.97, 0.51, 3.24], "Ge11": [-3.79, 0.59, 0.54], "O191": [1.12, 2.47, -3.33], "Si108": [-3.81, -1.64, -2.56], "O172": [-4.82, -0.56, -3.2]}}, "other_routes_in_r²SCAN": ["Its top lies 0.05 eV over the given one's.", "Its top lies 0.11 eV over the given one's."], "run_times": ["r²SCAN relaxation in our DFT code (212 atoms): 49 s on 16 vCPUs (AMD EPYC).", "r²SCAN single point with a search for lower states in our DFT code, 5 runs (211 to 213 atoms): 130 to 364 s each on 16 vCPUs (AMD EPYC, Intel Xeon, Intel Xeon 6975P-C).", "sketches of the reaction's routes from a model of springs: 3 s on 2 vCPUs (Intel Xeon).", "searches for saddles and their ends with a learned potential, and not DFT (213 atoms): 38 s on one shared H100.", "r²SCAN single point in our DFT code, 3 runs (213 atoms): 56 to 68 s each on 16 vCPUs (AMD EPYC 9755, Intel Xeon).", "r²SCAN relaxation of a reaction's end in our DFT code, 7 runs (211 to 213 atoms): 110 to 233 s each on 16 vCPUs (AMD EPYC, Intel Xeon).", "r²SCAN elastic band in our DFT code, 3 runs (213 atoms): 752 to 1,597 s each on 16 vCPUs (AMD EPYC, Intel Xeon, Intel Xeon 6975P-C).", "HSE06 relaxation in our DFT code (212 atoms): 384 s on 16 vCPUs (AMD EPYC).", "HSE06 single point with a search for lower states in our DFT code (212 atoms): 36 s on one H100.", "HSE06 relaxation of a reaction's end in our DFT code, 2 runs (213 atoms): 229 to 721 s each on 16 vCPUs (AMD EPYC, Intel Xeon).", "HSE06 elastic band in our DFT code (213 atoms): 3,367 s on 32 vCPUs (AMD EPYC 9755).", "HSE06 single point with a search for lower states in our DFT code, 3 runs (213 atoms): 513 to 1,923 s each on 32 vCPUs (AMD EPYC, Intel Xeon).", "HSE06 relaxation of a reaction's end in our DFT code (211 atoms): 24 s on one H200.", "HSE06 single point with a search for lower states in our DFT code (211 atoms): 31 s on one H200.", "HISS single point with a search for lower states in our DFT code, 3 runs (213 atoms): 485 to 1,129 s each on 32 vCPUs (AMD EPYC, Intel Xeon).", "HISS single point with a search for lower states in our DFT code, 2 runs (211 to 212 atoms): 46 to 56 s each on one H200.", "r²SCAN displacements of hydrogen in our DFT code, 3 runs (213 atoms): 324 to 407 s each on 16 vCPUs (AMD EPYC)."]}